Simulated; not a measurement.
{"formula": "Sr3NiIr2O9", "space_group": "P-3m1", "property": "relaxed structure and formation energy", "method": {"name": "r²SCAN+U (U = 2.4 eV on Ni)", "program": "our DFT code", "known_error": "On oxides and halides with a U in our tests, it missed measured formation enthalpies by 0.03 eV per atom and volumes by 1% on average. Its competing phases and elements may have used any of our builds. Put on one zero, their energies agreed within 0.13 meV per atom in nine of ten, but about one magnetic run in fifty ended in another state."}, "notes": ["A learned potential took the relaxation's first steps, and DFT finished it. No distortion of lower symmetry was looked for, except any that an order of spins or orbitals brings, so the crystal may be unstable against one.", "The values with spin–orbit coupling rest on a further run, with no atom moved and the spins started along c. All the others leave it out. In our tests on six compounds, our DFT code and VASP differed by 0.01 eV per atom on average in the coupling's effect on the formation energy.", "The hull is built from a list of measured and predicted phases of these elements, in the same method. Most of those were relaxed by a learned potential and then loosely by DFT, which in a few left the potential's cell as it was.", "The energies of the metals with a U, and of O₂, F₂ and Cl₂, each have a shift that is fitted to measured formation enthalpies.", "The states at the Fermi level are averaged over about 0.1 eV.", "A label such as Sr1 counts that element's sites, in the structure's order.", "The formation energy is relative to fcc Sr (ferromagnetic in r²SCAN, unlike the real metal; the moments lower that metal by about 8 meV per Sr atom), Ni's fitted energy, fcc Ir and O₂'s fitted energy.", "Our list of phases has no other structure of this formula, so none was compared.", "The magnetic orders were compared without spin–orbit coupling, which is strong on Ir, and can change which is lowest.", "r²SCAN+U can choose the wrong magnetic order, or give one to a crystal that really has none."], "caution": "Some of these results are doubtful; see the notes after them.", "structure": {"cell": {"a": 5.575, "c": 6.844}, "sites": [["Sr", "1a", 0, 0, 0], ["Sr", "2d", "1/3", "2/3", 0.347], ["Ni", "1b", 0, 0, 0.5], ["Ir", "2d", "1/3", "2/3", 0.833], ["O", "3e", 0.5, 0, 0], ["O", "6i", 0.1704, 0.8296, 0.6721]], "relaxed_in": "r²SCAN+U (U = 2.4 eV on Ni)", "before_relaxation": {"source": "a calculated one from the Alexandria database", "space_group": "P-3m1", "cell": {"a": 5.638, "c": 6.919}, "sites": [["Sr", "1a", 0, 0, 0], ["Sr", "2d", "1/3", "2/3", 0.3473], ["Ni", "1b", 0, 0, 0.5], ["Ir", "2d", "1/3", "2/3", 0.833], ["O", "3e", 0.5, 0, 0], ["O", "6i", 0.1702, 0.8298, 0.6717]]}}, "values": {"formation_energy_eV_per_atom": -1.961, "energy_above_hull_meV_per_atom": 25, "band_gap_eV": 0.0, "states_at_fermi_level_per_eV_per_atom": 0.19, "unenhanced_sommerfeld_coefficient_mJ_per_K2_per_mol_of_atoms": 0.44, "density_g_per_cm3": 7.66, "volume_Å3_per_atom": 12.28, "magnetic_order": "ferromagnetic", "kind_of_order_is_decided_in_this_method": true, "net_moment_μB_per_formula_unit": 6.0, "formation_energy_with_spin_orbit_eV_per_atom": -1.977, "band_gap_with_spin_orbit_eV": 0.0, "states_at_fermi_level_with_spin_orbit_per_eV_per_atom": 0.21, "dimensions_of_bonding": 3, "is_polar": false, "nearest_neighbours_Å": {"Ir–O": 1.92, "Ni–O": 2.02, "Sr–O": 2.72}, "neighbours": {"Sr1": "12 O (6 at 2.78 and 6 at 2.79 Å) [SrO₁₂ cuboctahedron]", "Sr2": "12 O (3 at 2.72, 6 at 2.79 and 3 at 2.87 Å) [SrO₁₂ cuboctahedron]", "Ni": "6 O at 2.02 Å [NiO₆ octahedron]", "Ir": "6 O (3 at 1.92 and 3 at 1.97 Å) [IrO₆ octahedron]", "O1": "2 Ir at 1.97 Å (180° apart) and 4 Sr (2 at 2.79 and 2 at 2.87 Å)", "O2": "1 Ir at 1.92 Å, 1 Ni at 2.02 Å (Ir–O–Ni 179°) and 4 Sr (1 at 2.72, 1 at 2.78 and 2 at 2.79 Å)"}, "shortest_distances_of_other_pairs_Å": {"Sr–Ir": 3.33, "Sr–Ni": 3.38, "Sr–Sr": 3.84, "Ni–Ir": 3.94, "Ir–Ir": 3.95}, "lowest_mixture_of_other_formulas": [{"formula": "Sr2NiIrO6", "space_group": "I4/m", "share_of_atoms": 0.667, "formation_energy_eV_per_atom": -2.012, "structure_is_from": "the Materials Project"}, {"formula": "SrIrO3", "space_group": "Cmcm", "share_of_atoms": 0.333, "formation_energy_eV_per_atom": -1.934, "structure_is_by_analogy": true}], "energy_above_that_mixture_meV_per_atom": 25}, "notes_on_the_results": {"notes": ["Through its 12 O, Sr1 shares faces with 6 Sr, 2 Ni and 6 Ir, and corners with 12 Sr. Through its 12 O, Sr2 shares faces with 6 Sr, 3 Ni and 5 Ir, and corners with 12 Sr. Through its 6 O, Ni shares faces with 8 Sr, and corners with 6 Ir. Through its 6 O, Ir shares faces with 8 Sr, and corners with 3 Ni and 3 Ir (Ir–O–Ir 180°).", "The Ir ions lie on a symmetry axis and, by a rough count from the net moment, may have their d level partly filled, and no run started from a Jahn–Teller distortion that alternates from ion to ion. So r²SCAN+U could have missed a gap that needs such a distortion, or an order of the orbitals or charges.", "Occupations of the d shells' natural orbitals, out of 1 for each spin, with U = 2.4 eV on Ni: Ni, majority 1.00 × 3, 0.98 × 2 and minority 0.99 × 3, 0.13 × 2.", "The electrons with a U may settle in several states, and this is the lowest that a search found in this cell.", "The crystal comes out as a metal with its U, which suits insulators: a U favours moments, and an order of charges or orbitals that would open a gap can be missed."]}, "run_times": {"relaxation_and_ground_state": ["The learned potential PET-OMat, first guess at the structure, which DFT may not use (15 atoms): 8 s on 4 vCPUs (Intel Xeon).", "Our DFT code, r²SCAN+U single point, 7 runs (15 atoms): from 11 s (36 k-points, spin-polarised, light settings) to 27 s (144 k-points, spin-polarised, light settings) on 4 vCPUs (AMD EPYC), summing to 2.0 min.", "Our DFT code, r²SCAN+U single point, 12 runs (spin-polarised): from 11 s (30 atoms, 72 k-points, light settings) to 5.6 min (60 atoms, 288 k-points) on 16 vCPUs (AMD EPYC), summing to 9.4 min.", "Our DFT code, r²SCAN+U search for the lowest filling of the orbitals, 2 runs (15 atoms, 18 k-points, spin-polarised, light settings): 11 to 31 s each on 4 vCPUs (AMD EPYC).", "Our DFT code, r²SCAN+U relaxation, 3 runs (spin-polarised, 5 steps): from 18 s (15 atoms, 288 k-points) to 1.9 min (60 atoms, 80 k-points) on 16 vCPUs (AMD EPYC), summing to 2.5 min.", "Our DFT code, r²SCAN+U single point with band energies, 5 runs (15 atoms, 1,152 k-points, spin-polarised): from 27 s (bands at 7 k-points) to 35 s (bands at 8 k-points) on 16 vCPUs (AMD EPYC), summing to 2.6 min.", "Our DFT code, r²SCAN+U single point with density of states (15 atoms, 135 k-points, 1,080-point k-mesh for the density of states, spin-polarised): 17 s on 16 vCPUs (AMD EPYC).", "Our DFT code, r²SCAN+U+SOC single point with density of states (15 atoms, 135 k-points, 1,080-point k-mesh for the density of states): 2.2 min on 16 vCPUs (AMD EPYC).", "Together these used 4.7 vCPU-hours."]}}